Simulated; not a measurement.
{"formula": "CsLi2BaCl5", "space_group": "P4/mmm", "property": "Bader charges", "method": {"name": "r²SCAN+rVV10, with Bader's analysis of the density", "program": "our DFT code", "known_error": "In our tests on over 100 crystals, our DFT code's and VASP's mean charges of an element differed by 0.01 e in the median, and by about 0.3 e at most, in perchlorates, where our DFT code's match a calculation with all the electrons."}, "notes": ["A Bader charge is not an oxidation state: in a salt it's usually smaller, and in an alloy it also counts how the atoms share the space.", "Our own script averages the atoms' charges, and gives any maximum of the density on a bond between two like atoms of a non-metal or metalloid to those atoms.", "The remaining notes are on the crystal's structure and ground state.", "The gap of a halide in r²SCAN+rVV10 is typically 25 to 35% too narrow, by our tests."], "structure": {"cell": {"a": 4.99, "c": 9.505}, "sites": [["Cs", "1a", 0, 0, 0], ["Li", "2h", 0.5, 0.5, 0.242], ["Ba", "1b", 0, 0, 0.5], ["Cl", "1c", 0.5, 0.5, 0], ["Cl", "4i", 0, 0.5, 0.3009]], "relaxed_in": "r²SCAN+rVV10", "starting_structure": "a calculated one from the Alexandria database"}, "values": {"mean_charges_e": {"Cs": 0.87, "Li": 0.91, "Ba": 1.6, "Cl": -0.86}, "mean_basin_volumes_Å3": {"Cs": 36.6, "Li": 3.8, "Ba": 25.8, "Cl": 32.9}}, "ground_state": {"method": "r²SCAN+rVV10", "program": "our DFT code", "energy_above_hull_meV_per_atom": 4, "magnetic_order": "none"}, "run_times": {"this_property": ["Our DFT code, r²SCAN+rVV10 single point with Bader charges (9 atoms, 192 k-points): 23 s on 4 vCPUs (Intel Xeon)."]}}